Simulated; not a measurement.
{"formula": "HgZnTe2", "space_group": "Pna2_1", "property": "Bader charges", "method": {"name": "r²SCAN+rVV10, with Bader's analysis of the density", "program": "our DFT code", "known_error": "In our tests on over 100 crystals, our DFT code's and VASP's mean charges of an element differed by 0.01 e in the median, and by about 0.3 e at most, in perchlorates, where our DFT code's match a calculation with all the electrons."}, "notes": ["A Bader charge is not an oxidation state: in a salt it's usually smaller, and in an alloy it also counts how the atoms share the space.", "Our own script averages the atoms' charges, and gives any maximum of the density on a bond between two like atoms of a non-metal or metalloid to those atoms.", "The values leave out spin–orbit coupling.", "The remaining notes are on the crystal's structure and ground state.", "The ground state's two gaps alone don't show whether spin–orbit coupling has inverted the bands.", "Without spin–orbit coupling, a narrow gap in r²SCAN+rVV10 of a compound of Sb, Te, Hg or Tl can be too wide as well as too narrow.", "With spin–orbit coupling a gap in r²SCAN+rVV10 is usually too narrow, unless the bands are inverted, so it needn't be nearer the real one than the gap without."], "values": {"mean_charges_e": {"Hg": 0.18, "Zn": 0.59, "Te": -0.39}, "mean_basin_volumes_Å3": {"Hg": 29.1, "Zn": 17.0, "Te": 39.3}}, "structure": {"cell": {"a": 7.673, "b": 8.883, "c": 7.317}, "sites": [["Hg", "4a", 0.0865, 0.1242, 0], ["Zn", "4a", 0.079, 0.6255, 0.0032], ["Te", "4a", 0.0714, 0.6139, 0.6428], ["Te", "4a", 0.0948, 0.1362, 0.6148]], "relaxed_in": "r²SCAN+rVV10", "starting_structure": "a calculated one from the Alexandria database"}, "ground_state": {"method": "r²SCAN+rVV10", "program": "our DFT code", "energy_above_hull_meV_per_atom": 8, "magnetic_order": "none"}, "notes_on_the_results": {"notes": ["The remaining notes are on the crystal's structure and ground state.", "Another structure of this formula, one built by analogy in space group I-42d, lies 5 meV per atom below the crystal."]}, "run_times": {"this_property": ["Our DFT code, r²SCAN+rVV10 single point with Bader charges (16 atoms, 96 k-points): 27 s on 16 vCPUs (AMD EPYC)."]}}